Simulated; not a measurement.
{"series": "Ir adatoms at steps of Zr", "what_changes": "the step", "about": "These values are gathered from the members' own records, and the series may have further members that aren't given here. A pair of members is compared in the methods that have both. The methods disagree on it if two put it in opposite orders, each by more than any stated margin, and it's otherwise too close to tell if one is within that margin. Signs are counted likewise. A percentage is null where the mean size is within the margin. Agreement between methods doesn't show that they're right.", "quantities": [{"quantity": "barrier for hopping along the step's foot, in eV", "methods_and_checks": ["Plane-wave PAW in the DFT code. Sites and paths were searched on a learned potential that was corrected to each member's first method, and were converged in every semilocal one, while any hybrid's values are single points. The steps lie only four to six rows apart, and wider terraces weren't tried. That, the slab's thinness and its k-mesh can each move a small value by a large part of itself. A barrier for hopping is the highest saddle on the lowest route that was found from the adatom's lowest site to a copy of it, less that site's energy. Against 5 measured barriers along steps, r²SCAN+rVV10's median error is 35% (0.27 eV), and against 10 measured Ehrlich–Schwoebel barriers it is 0.15 eV (120% of their mean size), with 0.68 eV the worst. PBEsol's are 39% and 136%, and RPBE's 30% and 98%. Always guessing the median measured value would err by 18% and 0.05 eV (44%), so both miss our marks. It was noticed afterwards that one measured descent probably counts from a trap at the step's brink. Counted so, r²SCAN+rVV10's median error falls to 0.10 eV (85%), which still misses. Real steps have kinks, at which descent can be easier."], "members": [{"member": "a B step (with a triangular microfacet) of Zr(0001)", "note": "Its own record lists a doubt.", "r²SCAN+rVV10": 0.15, "RPBE": 0.115}, {"member": "an A step (with a square microfacet) of Zr(0001)", "note": "Its own record lists a doubt.", "r²SCAN+rVV10": 0.797, "RPBE": 0.662}], "agreement": {"margin": 0.02, "all methods": {"on_each_member's_sign": {"agree": 2, "disagree": 0}, "on_each_pair's_order": {"agree": 1, "disagree": 0}}}}, {"quantity": "Ehrlich–Schwoebel barrier, by a hop, in eV"}, {"quantity": "Ehrlich–Schwoebel barrier, by exchange, in eV"}, {"quantity": "energy at the step's foot, from the terrace, in eV", "methods_and_checks": ["Plane-wave PAW in the DFT code. Sites and paths were searched on a learned potential that was corrected to each member's first method, and were converged in every semilocal one, while any hybrid's values are single points. The steps lie only four to six rows apart, and wider terraces weren't tried. That, the slab's thinness and its k-mesh can each move a small value by a large part of itself. It is negative where the step's foot binds the adatom more strongly than the terrace does. It wasn't checked against measurements."], "members": [{"member": "a B step (with a triangular microfacet) of Zr(0001)", "note": "Its own record lists a doubt.", "r²SCAN+rVV10": -0.705, "RPBE": -0.396}, {"member": "an A step (with a square microfacet) of Zr(0001)", "note": "Its own record lists a doubt.", "r²SCAN+rVV10": -1.0, "RPBE": -0.613}], "agreement": {"margin": 0.02, "all methods": {"on_each_member's_sign": {"agree": 2, "disagree": 0}, "on_each_pair's_order": {"agree": 1, "disagree": 0}}}}, {"quantity": "adsorption energy at the step's foot, in eV", "methods_and_checks": ["Plane-wave PAW in the DFT code. Sites and paths were searched on a learned potential that was corrected to each member's first method, and were converged in every semilocal one, while any hybrid's values are single points. The steps lie only four to six rows apart, and wider terraces weren't tried. That, the slab's thinness and its k-mesh can each move a small value by a large part of itself. An adsorption energy is from the clean slab and the free atom, and is negative where the atom binds. Against 26 measured adsorption energies of metal atoms, nearly all on metals, r²SCAN+rVV10's median error is 26% (0.53 eV; always guessing the measured median gives 15%), and it binds too strongly in 21. That misses our mark of 10%."], "members": [{"member": "a B step (with a triangular microfacet) of Zr(0001)", "note": "Its own record lists a doubt.", "r²SCAN+rVV10": -8.939, "RPBE": -8.045}, {"member": "an A step (with a square microfacet) of Zr(0001)", "note": "Its own record lists a doubt.", "r²SCAN+rVV10": -9.234, "RPBE": -8.302}], "agreement": {"margin": 0.02, "all methods": {"on_each_member's_sign": {"agree": 2, "disagree": 0}, "on_each_pair's_order": {"agree": 1, "disagree": 0}}}}]}